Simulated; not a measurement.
{"formula": "Ca4PuH10", "space_group": "R-3m", "property": "relaxed structure and formation energy", "method": {"name": "r²SCAN", "program": "dft", "known_error": "On compounds of Pa to Cm in our tests, with or without rVV10, it missed over 50 measured formation enthalpies by 0.07 to 0.08 eV per atom and 147 volumes by 2.2% on average."}, "notes": ["A learned potential took the relaxation's first steps, and DFT finished it. No distortion of lower symmetry was looked for, except any that an order of spins or orbitals brings, so the crystal may be unstable against one.", "The values with spin–orbit coupling rest on a further run, with no atom moved and the spins started along c. All the others leave it out. With Pa to Cm we haven't tested the coupling's effect on the formation energy against measurement, and it can differ much between functionals and between programs.", "The hull is built from a list of measured and predicted phases of these elements, in the same method. Most of those were relaxed by a learned potential and then loosely by DFT, which in a few left the potential's cell as it was.", "In our tests the cohesive energies of Th to Cm missed by up to 1 eV per atom.", "The density takes Pu's mass number as 244.", "The states at the Fermi level are averaged over about 0.1 eV.", "The formation energy leaves out zero-point energy, which matters with so much hydrogen.", "A label such as Ca1 counts that element's sites, in the structure's order.", "The formation energy is relative to fcc Ca, distorted δ-Pu (not its usual form, antiferromagnetic in r²SCAN, unlike the real metal) and H₂ molecules.", "Our list of phases has no other structure of this formula, so none was compared.", "A partly filled 5f shell has several states in r²SCAN, and a calculation can end in one that is up to 0.1 eV per atom above the lowest, with another gap and another ranking of the magnetic orders. In our tests, r²SCAN's volumes for metals with moments on plutonium ran from 6% too small to 10% too large.", "The moments on plutonium are the spins alone, without the orbital moment, which opposes the spin and is usually as large or larger. The real moments on plutonium, and their order, may be quite different, and in many such metals they vanish. With five 5f electrons plutonium's real moment is about 1 μB at most, and with six it is zero, so a larger spin here doesn't mean a larger real moment.", "Plutonium has no stable isotope, so this crystal is radioactive.", "r²SCAN can give a metal moments that are too large, or that the real one lacks, and can choose the wrong order."], "caution": "Some of these results are doubtful; see the notes after them.", "structure": {"cell": {"a": 3.798, "c": 47.14}, "sites": [["Ca", "6c", 0, 0, 0.2], ["Ca", "6c", 0, 0, 0.4001], ["Pu", "3a", 0, 0, 0], ["H", "6c", 0, 0, 0.0488], ["H", "6c", 0, 0, 0.1502], ["H", "6c", 0, 0, 0.2497], ["H", "6c", 0, 0, 0.3499], ["H", "6c", 0, 0, 0.4498]], "relaxed_in": "r²SCAN", "before_relaxation": {"source": "a calculated one from the Alexandria database", "space_group": "R-3m", "cell": {"a": 3.778, "c": 47.002}, "sites": [["Ca", "6c", 0, 0, 0.2], ["Ca", "6c", 0, 0, 0.4], ["Pu", "3a", 0, 0, 0], ["H", "6c", 0, 0, 0.0484], ["H", "6c", 0, 0, 0.1502], ["H", "6c", 0, 0, 0.2498], ["H", "6c", 0, 0, 0.3497], ["H", "6c", 0, 0, 0.4496]]}}, "values": {"formation_energy_eV_per_atom": -0.643, "energy_above_hull_meV_per_atom": 23, "cohesive_energy_eV_per_atom": 2.97, "band_gap_eV": 0.0, "states_at_fermi_level_per_eV_per_atom": 0.04, "unenhanced_sommerfeld_coefficient_mJ_per_K2_per_mol_of_atoms": 0.09, "density_g_per_cm3": 3.51, "volume_Å3_per_atom": 13.09, "magnetic_order": "ferromagnetic", "kind_of_order_is_decided_in_this_method": false, "net_moment_μB_per_formula_unit": 5.96, "formation_energy_with_spin_orbit_eV_per_atom": -0.639, "band_gap_with_spin_orbit_eV": 0.0, "states_at_fermi_level_with_spin_orbit_per_eV_per_atom": 0.09, "dimensions_of_bonding": 3, "is_polar": false, "nearest_neighbours_Å": {"Pu–H": 2.3, "Ca–H": 2.33}, "neighbours": {"Ca1 and Ca2": "8 H at 2.33 to 2.37 Å [CaH₈ cube]", "Pu": "8 H (2 at 2.30 and 6 at 2.33 Å) [PuH₈ cube]", "H1": "1 Pu at 2.30 Å and 3 Ca at 2.35 Å", "H2, H3 and H5": "4 Ca at 2.33 to 2.35 Å", "H4": "3 Pu at 2.33 Å and 1 Ca at 2.37 Å"}, "shortest_distances_of_other_pairs_Å": {"Ca–Ca": 3.8, "Pu–Pu": 3.8, "Ca–Pu": 3.83}, "lowest_mixture_of_other_formulas": [{"formula": "CaH2", "space_group": "Pnma", "share_of_atoms": 0.8, "formation_energy_eV_per_atom": -0.673, "structure_is_from": "the Materials Project"}, {"formula": "PuH2", "space_group": "Fm-3m", "share_of_atoms": 0.2, "formation_energy_eV_per_atom": -0.638, "structure_is_from": "the Materials Project"}], "energy_above_that_mixture_meV_per_atom": 23}, "notes_on_the_results": {"notes": ["Through its 8 H, Ca1 shares edges with 12 Ca. Through its 8 H, Ca2 shares edges with 9 Ca and 3 Pu. Through its 8 H, Pu shares edges with 6 Ca and 6 Pu.", "The magnetic order is undecided, since the lowest states are too close to rank with confidence.", "It has no gap, as the valence and conduction bands overlap, by at least 0.29 eV. DFT can miss strong correlation in the 5f bands of plutonium, so the real states at the Fermi level may be quite different.", "With spin–orbit coupling it has no gap, as the valence and conduction bands, of both spins together, overlap by at least 0.23 eV. Without it there is none, as they overlap by at least 0.29 eV. The two overlaps come from different k-points, so a change in them needn't all be the coupling's."]}, "run_times": {"relaxation_and_ground_state": ["The learned potential PET-OMat, first guess at the structure, which DFT may not use (15 atoms): 11 s on 4 vCPUs (AMD EPYC).", "r²SCAN single point, 3 runs (15 atoms, spin-polarised): from 13 s (64 k-points) to 44 s (200 k-points, light settings) on 4 vCPUs (Intel Xeon), summing to 88 s.", "r²SCAN single point, 9 runs (spin-polarised): from 14 s (15 atoms, 400 k-points, light settings) to 3.3 min (60 atoms, 400 k-points, light settings) on 16 vCPUs, summing to 7.5 min.", "r²SCAN relaxation (15 atoms, 200 k-points, spin-polarised, 6 steps): 52 s on 16 vCPUs (Intel Xeon).", "r²SCAN single point with band energies, 5 runs (15 atoms, 578 k-points, spin-polarised): from 20 s (bands at 10 k-points) to 59 s (bands at 496 k-points) on 16 vCPUs (Intel Xeon), summing to 2.8 min.", "r²SCAN single point with density of states (15 atoms, 121 k-points, 968-point k-mesh for the density of states, spin-polarised): 19 s on 16 vCPUs (Intel Xeon).", "r²SCAN+SOC single point with density of states (15 atoms, 121 k-points, 968-point k-mesh for the density of states): 41 s on 16 vCPUs (AMD EPYC).", "r²SCAN+SOC single point with band energies (15 atoms, 121 k-points, bands at 16 k-points): 36 s on 16 vCPUs (Intel Xeon).", "Together these used 3.5 vCPU-hours."]}}